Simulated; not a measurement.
{"material": "amorphous SiO₂/largely crystalline HfO₂ with an oxide layer of 50% Ca and 50% Po", "family": "dipole layers between amorphous silica and largely crystalline hafnia", "design": {"dopant": "Ca", "codopant": "Po", "share": 50}, "added_cations_1e14_per_cm2": {"Ca": 3.63, "Po": 3.63}, "method": "Learned potentials made this structure. NEP89 quenched the two films, and PET-MAD relaxed them, and then, with every mass set to 25 u, melted the middle of the stack at 5000 K, held it at 3200 K for 4.5 ps, cooled it to 1400 K in 9 ps and then to 100 K, and relaxed it. r²SCAN at 500 eV (PAW, Γ point, dipole correction) then relaxed it for up to 12 steps, towards 0.12 eV/Å. Atoms tagged 0 stayed where the potentials put them, and those tagged 2 moved as one body. The undoped stacks' and crystalline oxides' values were calculated beforehand in the DFT code, with the same PAW files. A threshold shift is the vacuum step of a blank, which is the same stack with a layer of HfO₂, less this stack's.", "check_against_measurements": "This method missed its check: for six elements, differences between mean shifts were 0.32 V off, where 0.25 was allowed and predicting no change gives 0.44. That supports a large change's direction, and not its size. The other quantities are unchecked. No measured shift was compared for Ca. No measured shift was compared for Po.", "limits": "There is no silicon channel, gate metal or fixed charge, and the layer was put at the interface by hand. The potentials have no explicit long-range electrostatics. PET-MAD's energies favour large dipoles more than r²SCAN's do, so it probably exaggerates differences between layers. The slab's free faces can set its gap. The melt's height is fixed by an assumed volume for each oxide, which the added thickness mostly repeats.", "note": "This is one small glass. Its step scatters from glass to glass by 0.6 to 1.2 V, depending on the layer, so only the mean of many is a prediction. A state's shares are as the DFT code divides it among the atoms, and another division would give other shares.", "zero_of_the_shifts": "The blank only adds HfO₂ to HfO₂, which should shift nothing, yet its vacuum step lies 0.26 ± 0.05 V from that of the stack with no layer, for an unknown cause. So the zero of these shifts is unsure by about that much, and those from the blank were mostly more negative than the measured ones.", "threshold_shift_of_all_cells_V": {"mean": -0.968, "standard_error": 0.074, "cells": 127, "mean_from_the_stack_with_no_layer": -0.707}, "r2SCAN": {"vacuum_step_hafnia_less_silica_eV": -0.875, "slab_gap_eV": 3.498, "highest_filled_state_shares": {"Si": 0.04, "O": 0.94, "Hf": 0.0, "Po": 0.0, "Ca": 0.01}, "lowest_empty_state_shares": {"Si": 0.01, "O": 0.47, "Hf": 0.05, "Po": 0.44, "Ca": 0.03}, "threshold_shift_V": -1.038, "largest_force_left_eV_per_angstrom": 1.513, "dopants": {"Ca": {"effective_coordination_number": 5.5, "oxygen_bond_angstrom": 2.361, "share_of_its_oxygens_on_Si": 0.55, "share_of_its_oxygens_on_Hf": 0.55}, "Po": {"effective_coordination_number": 3.78, "oxygen_bond_angstrom": 2.101, "share_of_its_oxygens_on_Si": 0.31, "share_of_its_oxygens_on_Hf": 0.62}}, "Si_O_Si_bridges": 43, "oxygens_on_one_Si": 10, "O_O_bonds": 0}, "structure_from_the_learned_potentials": {"cell_angstrom": [10.5, 10.5, 29.0], "elements": "Si Si O O O O Si Si O Si Si Si O O Si O O O O O Si Si Si O Si Si O O Si Si O Si O O O O O Si Si O O O O O O O O O O O Si O Si O O O Si O O O Si O O O O O O O O Si Si O O O O O O O O Hf Hf O Hf Hf O O Hf O O Hf Hf O O O Hf O O O O O O O Hf O O Hf Hf Hf Hf O O Hf Hf O O O Hf Hf O O O O O O Hf O O Hf Hf O O O O Hf O O Hf O O O Hf O Hf O O O O O Po O O Po Ca Po Po O Ca O O O O Ca O Ca", "tags": "01010001011101111101010101100000111011110001101110110101101000011001101012222211222222211221121212121111111222211221222111212212121221111122111111111111111111111111", "positions_angstrom": [[0.085, 1.847, 6.368], [0.979, 8.056, 9.346], [5.733, 1.923, 9.031], [1.504, 2.316, 11.19], [9.48, 2.924, 5.737], [9.494, 8.159, 6.308], [8.336, 3.964, 6.364], [4.453, 9.684, 14.686], [6.788, 7.422, 6.079], [3.065, 2.698, 11.326], [6.912, 1.795, 10.15], [9.743, 1.155, 13.288], [6.843, 3.628, 5.79], [3.225, 6.341, 11.622], [4.224, 7.67, 11.425], [8.392, 0.66, 13.991], [5.259, 10.332, 13.431], [0.971, 8.961, 10.708], [8.656, 5.58, 6.26], [7.841, 6.897, 13.563], [0.212, 9.227, 6.66], [0.269, 3.374, 11.472], [4.4, 2.756, 8.636], [9.914, 2.71, 12.687], [8.275, 7.118, 6.74], [8.748, 7.272, 9.856], [3.508, 8.921, 12.037], [4.267, 8.167, 5.297], [3.259, 9.254, 6.047], [3.869, 7.798, 8.416], [1.657, 8.867, 5.936], [5.261, 3.991, 6.05], [5.966, 6.206, 19.797], [7.89, 6.337, 10.87], [0.546, 0.895, 14.232], [4.216, 2.88, 5.425], [5.536, 9.956, 15.875], [5.267, 0.972, 12.335], [6.987, 6.492, 12.254], [3.656, 3.282, 9.95], [1.594, 2.156, 5.819], [10.28, 0.24, 6.172], [2.362, 7.375, 8.843], [4.634, 7.844, 9.825], [5.56, 2.434, 13.017], [8.092, 7.309, 8.36], [8.331, 1.547, 9.418], [3.228, 3.846, 12.452], [7.156, 3.098, 11.105], [3.715, 9.208, 7.618], [6.727, 3.522, 12.622], [8.834, 8.701, 10.669], [5.203, 6.975, 5.976], [7.699, 3.406, 13.876], [8.313, 3.641, 7.945], [6.344, 0.653, 11.175], [10.077, 9.168, 11.61], [0.012, 2.103, 7.97], [10.33, 6.904, 9.564], [4.516, 6.73, 7.416], [3.172, 1.799, 6.096], [5.078, 5.465, 5.351], [3.427, 1.845, 7.707], [0.926, 4.814, 11.875], [9.94, 3.546, 10.097], [3.462, 0.288, 5.54], [4.916, 3.97, 7.663], [10.012, 0.288, 11.89], [3.741, 1.271, 11.75], [9.313, 2.744, 8.838], [2.376, 5.302, 12.52], [0.502, 9.185, 8.278], [5.657, 4.302, 18.179], [4.612, 4.346, 21.89], [2.135, 2.59, 23.648], [4.944, 6.095, 23.702], [10.194, 2.588, 23.702], [2.136, 6.093, 23.649], [3.01, 10.412, 14.857], [9.693, 5.99, 18.191], [3.501, 9.592, 22.175], [7.384, 9.594, 23.646], [6.089, 7.841, 23.276], [0.838, 4.337, 23.278], [4.612, 0.843, 21.891], [2.084, 7.843, 21.689], [0.837, 7.839, 23.276], [10.116, 6.391, 16.22], [5.876, 0.996, 17.916], [0.84, 0.838, 23.278], [8.752, 9.591, 22.175], [0.706, 2.546, 19.784], [5.901, 7.43, 17.61], [9.864, 0.84, 21.89], [4.569, 2.571, 18.329], [7.334, 7.839, 21.689], [3.178, 4.304, 18.069], [2.135, 9.59, 23.648], [3.182, 9.639, 20.033], [7.386, 6.094, 23.649], [8.425, 4.394, 18.194], [6.074, 9.478, 19.609], [7.046, 4.355, 19.644], [0.443, 4.309, 18.023], [8.49, 2.58, 20.028], [2.027, 7.914, 19.598], [1.816, 4.317, 19.526], [3.501, 6.094, 22.175], [6.087, 0.841, 23.277], [4.943, 9.591, 23.702], [7.382, 2.59, 23.647], [1.552, 0.778, 16.016], [9.665, 9.747, 17.915], [10.195, 6.089, 23.7], [2.084, 4.342, 21.692], [3.079, 7.6, 17.904], [8.751, 2.588, 22.176], [8.752, 6.089, 22.175], [4.941, 2.595, 23.703], [8.573, 9.701, 19.972], [3.221, 2.513, 19.972], [8.806, 7.869, 18.158], [9.862, 4.337, 21.891], [8.414, 0.99, 17.968], [3.502, 2.594, 22.175], [7.334, 0.841, 21.691], [0.418, 1.089, 17.741], [6.086, 4.343, 23.278], [9.694, 2.727, 18.324], [7.332, 4.343, 21.692], [8.5, 6.093, 20.06], [2.084, 0.844, 21.69], [9.863, 7.84, 21.888], [7.248, 7.855, 19.553], [0.759, 9.466, 19.23], [3.238, 6.06, 20.053], [7.084, 0.792, 19.602], [2.105, 2.747, 15.589], [4.613, 7.843, 21.888], [10.194, 9.589, 23.702], [1.856, 0.831, 19.482], [4.146, 8.104, 14.853], [4.477, 5.96, 18.377], [2.998, 0.901, 17.793], [5.706, 7.457, 12.088], [4.411, 5.723, 16.125], [0.753, 6.327, 19.437], [7.318, 5.29, 15.942], [6.046, 6.948, 15.588], [6.227, 5.046, 12.51], [10.469, 8.53, 13.011], [7.207, 0.866, 15.977], [1.976, 10.244, 12.594], [9.004, 4.581, 15.027], [3.743, 3.778, 15.076], [0.534, 9.4, 16.356], [4.537, 9.565, 18.003], [2.259, 5.631, 14.084], [4.845, 2.605, 16.23], [9.232, 2.922, 16.167], [5.947, 2.532, 19.896], [9.358, 8.277, 14.856], [8.174, 9.616, 16.313], [2.134, 7.202, 15.742]]}, "structure_after_r2SCAN": {"cell_angstrom": [10.5, 10.5, 29.0], "elements": "Si Si O O O O Si Si O Si Si Si O O Si O O O O O Si Si Si O Si Si O O Si Si O Si O O O O O Si Si O O O O O O O O O O O Si O Si O O O Si O O O Si O O O O O O O O Si Si O O O O O O O O Hf Hf O Hf Hf O O Hf O O Hf Hf O O O Hf O O O O O O O Hf O O Hf Hf Hf Hf O O Hf Hf O O O Hf Hf O O O O O O Hf O O Hf Hf O O O O Hf O O Hf O O O Hf O Hf O O O O O Po O O Po Ca Po Po O Ca O O O O Ca O Ca", "tags": "01010001011101111101010101100000111011110001101110110101101000011001101012222211222222211221121212121111111222211221222111212212121221111122111111111111111111111111", "positions_angstrom": [[0.085, 1.847, 6.368], [0.973, 8.024, 9.312], [5.733, 1.923, 9.031], [1.612, 2.226, 11.171], [9.48, 2.924, 5.737], [9.494, 8.159, 6.308], [8.336, 3.964, 6.364], [4.713, 9.51, 14.485], [6.788, 7.422, 6.079], [3.169, 2.642, 11.359], [6.96, 1.757, 10.084], [9.878, 1.069, 13.186], [6.843, 3.628, 5.79], [3.384, 6.153, 11.482], [4.285, 7.544, 11.387], [8.428, 0.759, 13.791], [5.455, 10.154, 13.213], [0.991, 8.882, 10.695], [8.656, 5.58, 6.26], [7.896, 6.721, 13.418], [0.212, 9.227, 6.66], [0.394, 3.307, 11.425], [4.4, 2.756, 8.636], [10.067, 2.653, 12.677], [8.275, 7.118, 6.74], [8.775, 7.201, 9.823], [3.519, 8.695, 12.127], [4.267, 8.167, 5.297], [3.259, 9.254, 6.047], [3.869, 7.798, 8.416], [1.657, 8.867, 5.936], [5.261, 3.991, 6.05], [6.317, 6.028, 19.557], [7.942, 6.188, 10.768], [0.633, 0.66, 14.124], [4.216, 2.88, 5.425], [5.846, 9.822, 15.633], [5.413, 0.897, 12.244], [7.016, 6.35, 12.124], [3.704, 3.278, 9.981], [1.594, 2.156, 5.819], [10.28, 0.24, 6.172], [2.362, 7.375, 8.843], [4.646, 7.873, 9.808], [5.737, 2.297, 13.002], [8.092, 7.309, 8.36], [8.361, 1.506, 9.336], [3.306, 3.73, 12.545], [7.267, 3.017, 11.077], [3.715, 9.208, 7.618], [6.801, 3.462, 12.582], [8.846, 8.603, 10.67], [5.203, 6.975, 5.976], [7.784, 3.554, 13.847], [8.313, 3.641, 7.945], [6.443, 0.568, 11.055], [10.091, 9.098, 11.585], [0.012, 2.103, 7.97], [10.349, 6.848, 9.502], [4.516, 6.73, 7.416], [3.172, 1.799, 6.096], [5.078, 5.465, 5.351], [3.427, 1.845, 7.707], [1.061, 4.735, 11.818], [9.988, 3.494, 10.105], [3.462, 0.288, 5.54], [4.916, 3.97, 7.663], [10.06, 0.23, 11.776], [3.868, 1.203, 11.709], [9.313, 2.744, 8.838], [2.516, 5.219, 12.483], [0.502, 9.185, 8.278], [5.909, 4.115, 17.976], [4.981, 4.174, 21.62], [2.504, 2.419, 23.378], [5.313, 5.924, 23.432], [10.563, 2.416, 23.433], [2.504, 5.921, 23.379], [3.241, 10.171, 14.693], [10.003, 5.79, 17.894], [3.87, 9.421, 21.905], [7.753, 9.422, 23.377], [6.458, 7.67, 23.007], [1.207, 4.166, 23.008], [4.981, 0.672, 21.621], [2.453, 7.671, 21.42], [1.206, 7.667, 23.006], [10.716, 6.124, 16.005], [6.13, 0.802, 17.732], [1.209, 0.667, 23.008], [9.121, 9.42, 21.905], [1.051, 2.373, 19.549], [6.265, 7.449, 17.501], [10.233, 0.668, 21.62], [4.916, 2.341, 18.094], [7.703, 7.667, 21.42], [3.412, 4.214, 17.501], [2.504, 9.419, 23.378], [3.51, 9.461, 19.773], [7.755, 5.922, 23.38], [8.732, 4.172, 17.967], [6.425, 9.323, 19.447], [7.364, 4.178, 19.404], [0.745, 4.09, 17.788], [8.837, 2.39, 19.795], [2.349, 7.723, 19.341], [2.14, 4.144, 19.245], [3.87, 5.923, 21.905], [6.456, 0.67, 23.008], [5.312, 9.42, 23.432], [7.751, 2.419, 23.377], [1.784, 0.485, 15.855], [9.928, 9.562, 17.728], [10.564, 5.918, 23.43], [2.453, 4.17, 21.422], [3.43, 7.457, 17.661], [9.12, 2.417, 21.906], [9.121, 5.918, 21.905], [5.31, 2.423, 23.433], [8.935, 9.512, 19.679], [3.552, 2.455, 19.646], [9.12, 7.676, 17.823], [10.231, 4.166, 21.621], [8.683, 0.82, 17.74], [3.87, 2.422, 21.905], [7.703, 0.669, 21.421], [0.674, 0.835, 17.581], [6.456, 4.171, 23.009], [10.004, 2.518, 18.111], [7.701, 4.172, 21.422], [8.848, 5.943, 19.778], [2.453, 0.672, 21.42], [10.232, 7.669, 21.618], [7.584, 7.682, 19.286], [1.078, 9.258, 19.011], [3.589, 5.805, 19.728], [7.392, 0.624, 19.373], [1.987, 2.473, 15.553], [4.982, 7.672, 21.618], [10.563, 9.418, 23.432], [2.145, 0.612, 19.249], [4.524, 7.923, 14.699], [4.895, 5.889, 18.09], [3.259, 0.682, 17.569], [5.793, 7.382, 11.985], [5.059, 5.659, 15.944], [1.087, 6.14, 19.138], [8.154, 5.691, 15.922], [6.448, 6.991, 15.422], [6.204, 4.94, 12.365], [10.476, 8.473, 12.982], [7.512, 0.738, 15.736], [2.074, 10.163, 12.438], [9.389, 4.413, 14.852], [3.502, 3.766, 15.501], [0.84, 9.111, 16.186], [4.868, 9.404, 17.815], [2.336, 5.722, 13.972], [4.894, 2.412, 15.988], [9.433, 2.726, 15.944], [6.293, 2.364, 19.678], [9.588, 7.865, 14.838], [8.54, 9.536, 16.003], [2.316, 7.322, 15.529]]}, "run_times": ["melt and quench of 2 cells with the learned potential PET-MAD, 64 runs (164 atoms): 1,978 to 8,835 s each on 4 vCPUs (AMD EPYC, Intel Xeon).", "r²SCAN relaxation, 127 runs (164 atoms): 495 to 2,556 s each on 16 vCPUs (AMD EPYC, Intel Xeon).", "HSE06 single point, 4 runs (164 atoms): 1,406 to 2,789 s each on 16 vCPUs (Intel Xeon)."]}